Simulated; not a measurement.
{"formula": "CaZnO2", "space_group": "Pna2_1", "property": "point defect", "of": {"defect": "Ca vacancy"}, "method": {"name": "HSE06 supercell at one k-point, with the atoms held where r²SCAN left them after a search in PBEsol, and corrected for its size", "program": "VASP 6.6.1, with our DFT code for the band gap and the permittivities, and pydefect 0.10.1 for the correction", "known_error": "This sort of defect wasn't checked systematically, but donors' levels deeper than 0.1 eV were 0.3 eV from measured ones on average, and anion vacancies' 0.5 eV; it binds localised holes less deeply than our study in r²SCAN, by up to 2 eV in the widest gaps."}, "notes": ["Charges from +4 to −2 were calculated, in a supercell of 64 atoms whose images lie 10.3 Å apart. There, at one mean-value k-point, away from Γ, VASP relaxed 40 defect structures with PBEsol, and then, with r²SCAN, the best at each charge that the defect held. A relaxation stops, often at its first step in the second functional, once it is predicted to gain under 4 meV more in the first or 8 meV in the second, and that gain is counted. One that runs out of steps may have up to 50 meV left. The size correction (after Kumagai and Oba) uses a static permittivity of 7.2 to 11.1 by axis.", "VASP then ran HSE06 on six of the defect's structures and on the perfect cell, with the atoms held. Those are the states that were stable in r²SCAN or might become so, and the hybrid hasn't tested any other charge. The valence-band top is the perfect cell's highest level, moved by r²SCAN's step from its k-point to the true top, and the gap of 3.8 eV is HSE06's by our DFT code.", "Only the nearest neighbours are listed, so longer bonds may be left out.", "The remaining notes are on the crystal's structure and ground state.", "The gap in r²SCAN is typically 20 to 30% too narrow, by our tests."], "caution": "Some of these results are doubtful; see the notes after them.", "values": {"host_band_gap_eV": 3.84, "stable_charges": null, "transition_levels": [{"charges": "+3/+1", "above_valence_band_eV": null, "below_conduction_band_eV": null}, {"charges": "+1/-1", "above_valence_band_eV": null, "below_conduction_band_eV": null}, {"charges": "-1/-2", "above_valence_band_eV": 1.38, "below_conduction_band_eV": 2.46}]}, "structure": {"cell": {"a": 6.136, "b": 7.158, "c": 5.151}, "sites": [["Ca", "4a", 0.1047, 0.1218, 0], ["Zn", "4a", 0.0729, 0.6293, 0.019], ["O", "4a", 0.047, 0.6073, 0.4016], ["O", "4a", 0.1031, 0.1405, 0.4508]], "relaxed_in": "r²SCAN", "starting_structure": "a calculated one from the Alexandria database"}, "ground_state": {"method": "r²SCAN", "program": "our DFT code", "energy_above_hull_meV_per_atom": 91, "magnetic_order": "none"}, "notes_on_the_results": {"notes": ["The study in r²SCAN has these doubts. The closed shell at a charge of 0 came out unstable beside a stable open one, from whose structure it wasn't started. So a lower form or spin of it may have been missed, and its energy and levels aren't settled. By this method a hole also traps itself in the perfect crystal, by 0.40 eV, so no more than the rest of its depth binds it to the defect. The hybrid ran only on its structures, so a level beside a charge of 0 isn't settled here either.", "At a charge of +2 it was run only without spin, between two states that have spin. So a lower state there may have been missed, and the level that skips it isn't settled.", "As the Fermi level rises through the gap, the defect's charge seems to go from +3 to +1, then −1, then −2. (+3/+1) isn't settled, and came out 0.21 eV above the valence-band top and 3.63 eV below the conduction-band bottom. It takes more than one electron at once (negative U), and there the charge +2 lies 0.59 eV higher. (+1/−1) isn't settled, and came out 1.15 eV above the valence-band top and 2.69 eV below the conduction-band bottom. It takes more than one electron at once, but there the charge 0 lies 0.09 eV higher, so near that a negative U isn't shown. (−1/−2) lies 1.38 eV above the valence-band top and 2.46 eV below the conduction-band bottom.", "Counting from the valence-band top, the study from r²SCAN's energies, in the same gap, has (+3/+1) at 0.28 eV; (+1/−1) unsettled at 0.86 eV; (−1/−2) at 1.76 eV. That study's energy at a charge of −1 isn't plain r²SCAN's, whose self-interaction tends to spread a carrier. The trapped hole's energy is taken from its orbital, as calculated in the same structure without that carrier. Not all of that study's levels are settled.", "At a charge of −2, its 4 nearest O (at first 2.20 to 2.33 Å away) move by up to 0.6 Å outwards. At a charge of −1, with one unpaired electron and 75% of the atoms' spin on one O, its 4 nearest O (at first 2.20 to 2.33 Å away) move by up to 0.2 Å outwards. At a charge of +1, with one unpaired electron and 67% of the atoms' spin on one O, one O atom nearby moves 2.7 Å, into the empty site, and then has 1 O at 1.38 Å. At a charge of +3, with one unpaired electron and 77% of the atoms' spin on two O, one O atom nearby moves 2.4 Å, into the empty site, and then has 2 O at 1.36 to 1.51 Å, while one other O atom moves 2.0 Å towards the site.", "At a charge of +1, HSE06 leaves a force of 1.6 eV/Å, net of any in the perfect cell, on an atom, so that state might gain up to some tenths of an eV by relaxing. With self-interaction taken out, the study in r²SCAN traps a hole 1.76 eV from the valence-band top, at a charge of −1. Methods can differ by half an eV or more on such a carrier, even on one structure.", "At a charge of 0 or above, the vacancy's holes can bond the anions around it in many ways. So further starting structures brought those anions together, or moved one towards the empty site. The most promising new structures, if any, were also relaxed in r²SCAN, and count where it finds them clearly lower. A still lower one isn't ruled out. That near the valence-band top, and at so high a charge, (+3/+1) may not lie in the gap at all, given the error of the correction for the cell's size.", "HSE06 often makes so wide a gap too narrow, by a few tenths of an eV or, in the widest, by over 2 eV, so levels may lie further from one edge or both than is given, and one just inside the true gap may be missed.", "The remaining notes are on the crystal's structure and ground state.", "Another structure of this formula, one built by analogy with a form of SrZnO₂, in space group Pnma, lies 57 meV per atom below the crystal."]}, "run_times": {"this_property": ["Our DFT code, r²SCAN single point (16 atoms, 48 k-points): 12 s on 4 vCPUs (AMD EPYC).", "Our DFT code, HSE06 single point with band energies (16 atoms, 54 k-points, bands at 1 k-point): 81 s on 16 vCPUs (AMD EPYC).", "Our DFT code, r²SCAN single point with band energies (16 atoms, 96 k-points, bands at 4 k-points): 17 s on 4 vCPUs (AMD EPYC).", "Our DFT code, r²SCAN DFPT Γ-point phonons, permittivity and Born charges with their ground state (16 atoms, 72 k-points, further k-points of its own for the field's response): 51 s on 16 vCPUs (AMD EPYC).", "pydefect, finite-size charge corrections, 55 runs: 1 to 4 s each on 4 vCPUs, summing to 2.2 min.", "Its runs, timed or not, include those on the perfect crystal, and the semilocal search for the defect's structures."]}}